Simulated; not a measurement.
{"property": "adsorption energy", "adsorbate": "CF2", "adsorbate_name": "difluorocarbene", "adsorbate_formula": "CF2", "surface": "bare W(110)", "series": ["Adsorption of CFx on bare W(110), changing the number of F", "Adsorption of CF2 on the close-packed faces of bare metals, changing the metal", "Adsorption of CF2 on the metals, nitrides and oxides that meet in selective deposition, changing the surface"], "definition": "The energy of the slab with one adsorbate, less those of the relaxed clean slab and the free adsorbate, so that a negative one means binding. It has no zero-point, thermal or spin–orbit term.", "method": "Plane-wave PAW DFT in our DFT code, with a dipole correction and Gaussian smearing of 0.2 eV, extrapolated to none. r²SCAN+rVV10 relaxed the slabs at a cutoff of 570 eV with a Γ-centred 3×3 mesh. rev-vdW-DF2 and vdW-DF2 each relaxed the lowest structure and its references again, with no search of its own (so a looser form may be lower in it) and with the slab scaled to its own lattice, at 510 eV (570 for vdW-DF2). VASP 6.6.1 repeated the main single points at 600 eV, from two starts of the spins and with a free moment. Its slabs had real-space projectors, and each of their starts began with a rough run in RPBE. The free adsorbate is in a box, at Γ with 0.01 eV of smearing. Our DFT code's cutoffs are the middle of a smooth edge, and its single points have its search for lower electronic states. The slab's runs have no spin.", "slab": "The slab was cut from the bulk crystal, with 4 atomic layers. The lowest 2 are held at the bulk's places. Its cell has 64 W, and one adsorbate on one side, which is 0.88 per nm².", "search": "The learned potential PET-MAD with D3 and another learned potential proposed poses from 208 starts and 24 further moves. DFT took a few steps in 12 trials, and went on to relax 6. The search was for the whole molecule, and didn't look for its reactions, whose products may lie much lower. Starts were put in contact, so a barrier may lie between the gas and a structure here.", "known_errors": "Against 21 measured energies of atoms, CH₃, CO and NO on late transition metals, most at a higher coverage than ours, r²SCAN+rVV10 failed our check. It missed them by 0.55 eV on average (23% of their mean), always binding too strongly, and changes between like cases by 0.14 eV (38%). The other methods' errors in the energies were 20% in rev-vdW-DF2, 8% in vdW-DF2 and 8% in RPBE. For CO and NO alone r²SCAN+rVV10's error was 51%, and it put CO on another site on 4 of 5 metals where it is measured on top. None of those adsorbates had F. Against the RPA on its own structures, on Cu, Ru, Mo and TiN, r²SCAN+rVV10 bound molecules more strongly by 0.42 eV on average (44%, in 38 cases), and atoms and radicals by 0.45 eV (12%, in 17). rev-vdW-DF2 did so by 21% and 13%. In 70 random cases, two searches that were at least as thorough as this one differed by over 0.05 eV in five (by up to 1.2 eV, or about 50%), and in a sixth only one of them found a minimum with the molecule whole. So a lower structure is missed in a few per cent or more. In 25 cases, 1.3 to 2 times the area moved the energy by 0.02 eV on average (1%), and 0.19 at most. On ten metallic faces two more held layers moved CO's and O's energies by 0.06 eV on average (2%), and by 0.13 at most.", "adsorption_energy_eV": {"r²SCAN+rVV10": -2.79, "rev-vdW-DF2": -2.5, "vdW-DF2": -1.99, "r²SCAN+rVV10 in VASP": -2.81}, "agreement": "The 3 functionals agree on the sign. They span 0.80 eV, or 29% of r²SCAN+rVV10's value.", "lower_product_from_another_start": {"about": "So in r²SCAN+rVV10 the whole adsorbate is at best metastable. The barrier to this wasn't calculated and may be high, and other products may lie lower.", "binding": "It is split into CF (bonded to the surface's W) and F (bonded to the surface's W). Within the adsorbate 1 C–F bond opened.", "energy_from_the_same_zero_eV": {"r²SCAN+rVV10": -5.37, "rev-vdW-DF2": -4.91, "vdW-DF2": -4.52}}, "in_r²SCAN+rVV10": {"geometry": {"about": "A bond here is a distance within 0.4 Å of the sum of two covalent radii, or 0.3 Å with H.", "binding": "Its C is bonded to 3 W of the surface; 2 of its F are each bonded to 1 W of the surface.", "bonds_to_the_surface": {"adsorbate C (which had bonds to 2 F) to surface W": {"ang": [2.04, 2.45, 2.45], "bond_index_ICOBI": [0.81, 0.28, 0.28]}, "adsorbate F (which had bonds to 1 C) to surface W": {"ang": [2.39, 2.39], "bond_index_ICOBI": [0.13, 0.13]}}, "height_of_its_lowest_C_over_the_outermost_W_ang": 1.61, "its_most_changed_bonds_free_and_adsorbed_ang": {"C–F": [[1.305, 1.411], [1.305, 1.411]]}, "angles_free_and_adsorbed_deg": {"at its bonded C": [[104.5], [101.2]]}, "largest_move_in_the_slab_but_for_H_ang": {"W": 0.09}, "shortest_distance_to_its_periodic_images_ang": 9.85}, "parts_of_the_energy_eV": {"straining_the_slab": 0.12, "straining_the_adsorbate": 0.4, "joining_the_two_in_those_shapes": -3.31}, "rVV10's_term_within_the_whole_eV": -0.26, "bader_charges_e": {"net_on_the_adsorbate's_atoms": -0.93, "at_its_closest_bonds_before_and_after": {"adsorbate C (which had bonds to 2 F)": [1.37, 0.38], "adsorbate F (which had bonds to 1 C)": [-0.69, -0.66], "surface W": [-0.06, 0.35]}}, "dipole_of_the_free_adsorbate_debye": 0.68, "work_function_clean_and_covered_eV": [4.99, 4.97], "d_band_centre_of_the_clean_site_from_the_fermi_level_eV": {"W": 0.0}, "vibrations": {"about": "Harmonic and unscaled. The slab is fixed. Modes against the surface are rough, and those under 100 cm⁻¹ aren't listed.", "free_per_cm": [1214, 1086, 669], "adsorbed_per_cm": [903, 780, 547, 341, 299, 260, 120], "change_of_zero_point_energy_on_adsorption_eV": 0.03}, "structure": {"about": "In Å, from the slab's nearest atom, with z along the outward normal.", "cell_ang": [[10.951, 0.0, 0.0], [-3.65, 10.325, 0.0], [0.0, 0.0, 24.0]], "adsorbate": ["C -1.10 0.78 1.54", "F -0.91 1.98 2.26", "F -2.17 0.20 2.26"], "nearest_atoms_of_the_slab": ["W 0.00 0.00 0.00", "W -2.82 0.05 -0.04", "W -0.99 2.64 -0.04", "W -3.74 2.64 -0.09", "W 1.80 2.61 -0.09", "W -1.87 -2.56 -0.09", "W -1.87 1.32 -2.22", "W -5.54 0.04 -0.07", "W -1.88 5.21 -0.07", "W 0.87 -2.55 -0.06"]}}, "as_the_other_functionals_relaxed_it": {"rev-vdW-DF2": {"lattice_longer_by_percent": 0.3, "bond_from_its_C_to_W_ang": 2.05}, "vdW-DF2": {"lattice_longer_by_percent": 2.7, "binding": "Its C is bonded to 3 W of the surface, in a hollow with no atom of the next layer beneath it.", "bond_from_its_C_to_W_ang": 2.08}}, "orbital_levels_from_the_vacuum_eV": {"about": "An empty level within 1.2 eV of the vacuum is left out.", "r²SCAN+rVV10": {"free_adsorbate": {"highest_filled": -7.59, "lowest_empty": -3.33}}}, "runs_below": "They are those on the slab with its adsorbate, and any that ran out of memory. The references' had like inputs, and are left out with their warnings. The first steps were stopped after six on purpose, which our DFT code can call a failure.", "run_times": ["relaxations with a learned potential, and not DFT (67 atoms): 23 s on one shared H100.", "search for poses with the learned potential PET-MAD-S 1.6.0 and D3 (67 atoms): 609 s on 16 vCPUs (AMD EPYC).", "r²SCAN+rVV10 first steps from several poses in our DFT code, 4 runs (67 atoms): 677 to 1,805 s each on 8 vCPUs (AMD EPYC).", "r²SCAN+rVV10 relaxation in our DFT code, 3 runs (67 atoms): 375 to 1,375 s each on 8 vCPUs (AMD EPYC).", "r²SCAN+rVV10 forces at displaced structures, for vibrations, in our DFT code (67 atoms): 2,613 s on 8 vCPUs (AMD EPYC).", "r²SCAN+rVV10 single point in our DFT code, 2 runs (67 atoms): 587 to 1,444 s each on 8 vCPUs (Intel Xeon).", "rev-vdW-DF2 relaxation in our DFT code, 2 runs (67 atoms): 208 to 563 s each on 8 vCPUs (AMD EPYC, Intel Xeon).", "rev-vdW-DF2 single point in our DFT code, 2 runs (67 atoms): 138 to 172 s each on 8 vCPUs (AMD EPYC).", "vdW-DF2 relaxation in our DFT code, 2 runs (67 atoms): 405 to 532 s each on 8 vCPUs (AMD EPYC).", "vdW-DF2 single point in our DFT code, 2 runs (67 atoms): 134 to 157 s each on 8 vCPUs (AMD EPYC)."]}